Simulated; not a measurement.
{"formula": "Mn5Rh6Ge", "space_group": "Immm", "property": "plasma frequency and Fermi velocity", "method": {"name": "r²SCAN", "program": "The DFT code and BoltzTraP2 26.3.1", "known_error": "In our tests on 28 metals, its plasma frequencies missed the measured ones by 13% in the median and were mostly too high, most of all in the magnets Fe and FeSn, at 1.7 and 2.6 times the measured."}, "notes": ["BoltzTraP2 interpolated the bands from 1881 irreducible k-points. The sums over the Fermi surface are at 300 K, without spin–orbit coupling. The plasma frequency is Drude's, unscreened. All electrons are taken to have one mean free path λ, which isn't calculated. Correlations that make electrons heavier are left out.", "These are the figures of the magnetic order that is given, and can change much with that order.", "The remaining notes are on the crystal's structure and ground state.", "A non-collinear magnetic order, of which none was calculated, may be lower.", "r²SCAN can give a metal moments that are too large, or that the real one lacks, and can choose the wrong order.", "r²SCAN's large moments on Mn made several metals' volumes over 5% too large in our tests."], "caution": "The crystal's structure or ground state is in some doubt; see the notes after the results.", "structure": {"cell": {"a": 4.242, "b": 6.172, "c": 12.771}, "sites": [["Mn", "2a", 0, 0, 0], ["Mn", "4i", 0, 0, 0.3266], ["Mn", "4j", 0.5, 0, 0.1638], ["Rh", "4h", 0, 0.236, 0.5], ["Rh", "8l", 0, 0.2559, 0.1633], ["Ge", "2d", 0.5, 0, 0.5]], "relaxed_in": "r²SCAN", "starting_structure": "a calculated one from the Alexandria database"}, "values": {"plasma_frequency_eV": 3.06, "rms_fermi_velocity_1e5_m_per_s": 3.53, "resistivity_times_mean_free_path_1e-16_ohm_m2": 20.7, "lowest_plasma_frequency_eV": 1.7, "highest_plasma_frequency_eV": 3.78, "resistivity_times_mean_free_path_along_best_axis_1e-16_ohm_m2": 14.9, "resistivity_times_mean_free_path_along_worst_axis_1e-16_ohm_m2": 50.4}, "ground_state": {"method": "r²SCAN", "program": "dft", "energy_above_hull_meV_per_atom": 0, "magnetic_order": "antiferromagnetic"}, "notes_on_the_results": {"notes": ["The plasma frequency is 3.78 eV along a, 3.30 along b and 1.70 along c, with a root mean square of 3.06. On their own k-mesh, these sums have 0.40 states per eV and atom at the Fermi level.", "The resistivity times λ is 14.9 × 10⁻¹⁶ Ω m² along a, 17.4 along b and 50.4 along c, with a harmonic mean of 20.7.", "The remaining notes are on the crystal's structure and ground state.", "In its magnetic order, a distortion shifts atoms by up to 0.02 Å, which is averaged out in the structure that is given."]}, "run_times": {"this_property": ["r²SCAN single point with band energies, 23 runs (24 atoms, 270 k-points, spin-polarised): from 96 s (bands at 160 k-points) to 9.7 min (bands at 246 k-points) on 16 vCPUs, summing to 96 min.", "BoltzTraP2, band interpolation and Boltzmann transport, 5 runs (24 atoms, 22 bands): from 5 s (50 irreducible k-points) to 29 s (1,881 irreducible k-points) on 4 vCPUs (AMD EPYC), summing to 56 s.", "Together these used 26 vCPU-hours."]}}